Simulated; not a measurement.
{"formula": "NaFe3V3O12", "space_group": "P1", "property": "Bader charges", "method": {"name": "r²SCAN+U (U = 2.5 eV on Fe and 1 eV on V), with Bader's analysis of the density", "program": "our DFT code", "known_error": "In our tests on over 100 crystals, our DFT code's and VASP's mean charges of an element differed by 0.01 e in the median, and by about 0.3 e at most, in perchlorates, where our DFT code's match a calculation with all the electrons."}, "notes": ["Sites are numbered by element in the order of the structure's list, and are given only where an element's atoms differ by 0.05 e or more.", "A Bader charge is not an oxidation state: in a salt it's usually smaller, and in an alloy it also counts how the atoms share the space.", "Our own script averages the atoms' charges, and gives any maximum of the density on a bond between two like atoms of a non-metal or metalloid to those atoms.", "The remaining notes are on the crystal's structure and ground state.", "In our tests on oxides, the gap in r²SCAN with a U missed measured ones by 0.5 eV on average, and was about as often too wide as too narrow.", "r²SCAN+U can choose the wrong magnetic order, or give one to a crystal that really has none."], "caution": "The crystal's structure or ground state is in some doubt; see the notes after the results.", "values": {"mean_charges_e": {"Na": 0.9, "Fe": 1.84, "V": 2.3, "O": -1.11}, "charges_of_unlike_sites_e": {"Fe1": 1.58, "Fe2": 1.94, "Fe3": 2.01, "Fe4": 1.62, "Fe5": 1.93, "Fe6": 1.99, "O1": -1.16, "O2": -1.09, "O3": -1.17, "O4": -1.17, "O5": -1.15, "O6": -1.06, "O7": -1.01, "O8": -1.05, "O9": -0.97, "O10": -1.16, "O11": -1.12, "O12": -1.19, "O13": -1.19, "O14": -1.15, "O15": -1.18, "O16": -1.0, "O17": -0.97, "O18": -1.03, "O19": -1.14, "O20": -1.12, "O21": -1.17, "O22": -1.18, "O23": -1.07, "O24": -1.15}, "mean_basin_volumes_Å3": {"Na": 9.1, "Fe": 8.7, "V": 7.5, "O": 15.5}}, "structure": {"cell": {"a": 6.787, "b": 8.186, "c": 9.853, "alpha": 105.84, "beta": 104.81, "gamma": 101.88}, "sites": [["Na", "1a", -0.0124, -0.0035, -0.0015], ["Na", "1a", 0.4568, 0.9573, 0.9029], ["Fe", "1a", 0.1317, 0.5301, 0.8389], ["Fe", "1a", 0.2375, 0.2064, 0.6532], ["Fe", "1a", 0.4727, 0.2663, 0.4294], ["Fe", "1a", 0.5611, 0.6828, 0.4669], ["Fe", "1a", 0.7846, 0.743, 0.2422], ["Fe", "1a", 0.8919, 0.421, 0.0504], ["V", "1a", 0.1131, 0.7642, 0.5738], ["V", "1a", 0.2806, 0.8103, 0.1868], ["V", "1a", 0.3968, 0.3813, 0.115], ["V", "1a", 0.622, 0.5612, 0.7785], ["V", "1a", 0.7436, 0.1423, 0.7115], ["V", "1a", 0.9211, 0.1941, 0.3201], ["O", "1a", 0.0291, 0.6882, 0.1844], ["O", "1a", 0.0955, 0.6525, 0.6919], ["O", "1a", 0.1695, 0.2409, 0.4613], ["O", "1a", 0.1816, 0.4471, 0.0316], ["O", "1a", 0.2164, 0.9897, 0.685], ["O", "1a", 0.2571, 0.7883, 0.0089], ["O", "1a", 0.2806, 0.71, 0.4872], ["O", "1a", 0.3185, 0.0265, 0.2768], ["O", "1a", 0.3368, 0.1696, 0.0267], ["O", "1a", 0.3884, 0.4436, 0.7965], ["O", "1a", 0.4273, 0.4109, 0.3005], ["O", "1a", 0.5027, 0.7491, 0.2685], ["O", "1a", 0.5227, 0.1979, 0.6128], ["O", "1a", 0.5915, 0.5204, 0.5896], ["O", "1a", 0.6455, 0.4919, 0.1041], ["O", "1a", 0.6659, 0.7727, 0.8659], ["O", "1a", 0.7042, 0.9301, 0.6309], ["O", "1a", 0.7414, 0.2443, 0.4002], ["O", "1a", 0.7582, 0.1739, 0.8957], ["O", "1a", 0.839, 0.971, 0.2165], ["O", "1a", 0.8324, 0.4977, 0.8695], ["O", "1a", 0.8653, 0.7263, 0.4353], ["O", "1a", 0.9477, 0.3033, 0.2003], ["O", "1a", 0.9877, 0.2522, 0.7038]], "relaxed_in": "r²SCAN+U (U = 2.5 eV on Fe and 1 eV on V)", "starting_structure": "a measured one from the Crystallography Open Database"}, "ground_state": {"method": "r²SCAN+U", "program": "our DFT code", "energy_above_hull_meV_per_atom": 13, "magnetic_order": "ferrimagnetic", "kind_of_order_is_decided_in_this_method": false}, "notes_on_the_results": {"notes": ["The remaining notes are on the crystal's structure and ground state.", "Started from a learned potential's guess instead, DFT relaxes the crystal into another form, with space group P1 and 12.67 Å³ per atom, which is 9 meV per atom lower, and which the energy above the hull doesn't count."]}, "run_times": {"this_property": ["Our DFT code, r²SCAN+U single point with Bader charges (38 atoms, 96 k-points, spin-polarised): 4.8 min on 16 vCPUs (AMD EPYC)."]}}